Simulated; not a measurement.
{"formula": "SrMo2O4(AsO4)2", "space_group": "P2_1/c", "property": "electronic permittivity and Born charges", "method": {"name": "HSE06 perturbation theory, with the ions held, on the structure from r²SCAN", "program": "dft", "known_error": "In our tests of HSE06 on 19 crystals without moments, the electronic permittivity was typically 2% from the measured one, and at worst 35% too low."}, "notes": ["The indices and the reflectance, at normal incidence, hold well below the gap and above the vibrations, and the polarisability is by Clausius and Mossotti's relation. A single permittivity is a mean over directions, and the single index and the reflectance follow from the mean electronic permittivity. The principal indices are listed lowest first, and the birefringence is their spread.", "Tensors have x along a and y in the plane of a and b, and a Born tensor is that of the atom at its site's listed position, with a row for each direction of the field. An element's sites are numbered in the structure's order.", "The structure's stability wasn't tested in HSE06.", "The remaining notes are on the crystal's structure and ground state.", "In a wide-gap oxide of Ti, V, Nb, Ta, Mo or W, the gap in r²SCAN is typically 0 to 15% below the measured edge of absorption, by our tests."], "structure": {"cell": {"a": 6.581, "b": 6.876, "c": 10.543, "beta": 91.63}, "sites": [["Sr", "2a", 0, 0, 0], ["Mo", "4e", 0.2517, 0.0454, 0.6647], ["As", "4e", 0.2428, 0.041, 0.3454], ["O", "4e", 0.0477, 0.6198, 0.8405], ["O", "4e", 0.2125, 0.6787, 0.0963], ["O", "4e", 0.2243, 0.185, 0.4728], ["O", "4e", 0.2432, 0.1474, 0.2016], ["O", "4e", 0.2575, 0.5102, 0.3222], ["O", "4e", 0.4615, 0.5899, 0.8603]], "relaxed_in": "r²SCAN", "starting_structure": "a calculated one from the Materials Project"}, "values": {"electronic_permittivity": 3.32, "refractive_index": 1.82, "principal_refractive_indices": [1.733, 1.834, 1.892], "birefringence": 0.16, "reflectance_below_the_gap": 0.085, "electronic_polarisability_Å3_per_formula_unit": 24.8, "electronic_permittivity_tensor": [[3.58, 0, -0.03], [0, 3.0, 0], [-0.03, 0, 3.37]], "born_charges_e": [{"site": "Sr", "mean": 2.93, "tensor": [[2.29, 0.16, -0.1], [0.13, 3.27, 0.11], [-0.44, -0.17, 3.22]]}, {"site": "Mo", "mean": 5.35, "tensor": [[6.51, 0.24, -0.36], [0.15, 4.13, 0.61], [0.13, 0.86, 5.4]]}, {"site": "As", "mean": 4.01, "tensor": [[5.21, -0.27, 0.19], [0.08, 2.91, -0.98], [-0.18, 0.05, 3.9]]}, {"site": "O1", "mean": -1.96, "tensor": [[-3.61, 0.24, -0.04], [0.5, -1.2, -0.06], [-0.06, 0.04, -1.07]]}, {"site": "O2", "mean": -1.36, "tensor": [[-0.9, 0.37, -0.15], [0.38, -1.97, 0.65], [-0.25, 0.92, -1.21]]}, {"site": "O3", "mean": -1.9, "tensor": [[-1.38, 0.27, 0.09], [0.13, -1.31, 0.21], [0.07, 0.06, -3.0]]}, {"site": "O4", "mean": -1.97, "tensor": [[-1.32, 0.05, -0.19], [-0.09, -2.63, 1.09], [-0.09, 1.04, -1.97]]}, {"site": "O5", "mean": -1.41, "tensor": [[-0.9, -0.02, 0.29], [0, -0.63, -0.11], [0.41, -0.22, -2.7]]}, {"site": "O6", "mean": -2.22, "tensor": [[-4.76, -0.36, 0.23], [-0.55, -0.93, -0.08], [0.19, 0.06, -0.96]]}]}, "ground_state": {"method": "r²SCAN", "program": "dft", "energy_above_hull_meV_per_atom": 23, "magnetic_order": "none"}, "run_times": {"this_property": ["HSE06 single point (34 atoms, 8 k-points): 27 s on 16 vCPUs (AMD EPYC).", "HSE06 DFPT permittivity and Born charges with their ground state (34 atoms, 8 k-points): 16 min on 16 vCPUs (AMD EPYC).", "Together these used 4.4 vCPU-hours."]}}